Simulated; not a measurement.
{"formula": "Zr4CS", "space_group": "C2/m", "property": "optical response and colour of a metal", "method": {"name": "r²SCAN", "program": "dft", "known_error": "In our tests on 21 metals, its reflectance near 633 nm missed the measured one by 4 percentage points in the median, but by 19 to 28 in copper, TiN and AuAl₂, and in an earlier test by 38 in VN."}, "notes": ["The spectrum is that of independent particles, without local fields or spin–orbit coupling. The free electrons' damping isn't calculated, but taken as 0.1 eV. The transitions between bands are smeared by 0.1 eV, and their lifetimes, which would smooth peaks and dips, are left out.", "A reflectance is a flat surface's at normal incidence, and the colour is that of its mirror reflection in daylight. They and ε are means over polarisations. The film is free-standing and has that mean ε, and the sunlight is AM1.5G. The sphere is far smaller than the wavelength, and a value for a range is a mean over photon energy.", "The lowest plasmon is taken as the first energy at which ε₁ rises through zero with an ε₂ under 2, or under 5 if that zero is sharp. The strongest peak of energy loss can lie far higher. Over 8 eV ε₁ often grazes zero, so the plasmon can be many eV wide, and another zero could have counted. Its energy hasn't been tested against measurement."], "structure": {"cell": {"a": 12.294, "b": 3.384, "c": 6.106, "beta": 116.59}, "sites": [["Zr", "4i", 0.1322, 0, 0.8181], ["Zr", "4i", 0.3792, 0, 0.7441], ["C", "2a", 0, 0, 0], ["S", "2d", 0, 0.5, 0.5]], "relaxed_in": "r²SCAN", "starting_structure": "a calculated one from the Alexandria database"}, "values": {"unscreened_plasma_energy_of_free_electrons_eV": 2.69, "least_unscreened_plasma_energy_over_polarisations_eV": 2.48, "polarisation_of_plasmon_and_onset": "in the direction in which the crystal conducts best", "lowest_plasmon_eV": 18.01, "interband_onset_eV": null, "reflectance_percent": {"450 nm": 42, "550 nm": 49, "633 nm": 51, "650 nm": 51}, "permittivity_at_633_nm": {"ε1": 1.5, "ε2": 18}, "interband_ε2": {"0.5 eV": 44, "0.75 eV": 34, "1 eV": 27, "1.25 eV": 26, "1.5 eV": 24, "2 eV": 18, "3 eV": 12, "5 eV": 9.4}, "colour_CIELAB": {"L*": 75, "a*": -1, "b*": 7, "C*": 7}, "sunlight_absorbed_by_an_opaque_piece_percent": 48, "daylight_through_a_10_nm_film_percent": 28, "width_of_hyperbolic_range_eV": 0.0, "absorption_of_a_small_sphere_in_water_um2_per_um3": {"400 to 700 nm": 16, "700 to 1350 nm": 5.3}, "mean_interband_ε2_from_800_to_2500_nm": 30}, "ground_state": {"method": "r²SCAN", "program": "dft", "energy_above_hull_meV_per_atom": 80, "magnetic_order": "none"}, "notes_on_the_results": {"notes": ["The free electrons' plasma energy is 2.69 eV (3.0 nearly perpendicular to the bc plane, 2.6 at 7° from c and 2.5 along b). The plasmon is given for light polarised in the direction in which the crystal conducts best. That polarisation's ε₁ first rises through zero at 0.84 eV, but with an ε₂ of 32 that is too damped to count as a plasmon. The lowest zero that is sharp, or has little loss, is the plasmon at 18.01 eV.", "For light polarised in the direction in which the crystal conducts best, the ε₂ of the transitions between bands is already over 1 at 0.3 eV, the lowest energy that is looked at, so no onset is given. A clear window, in which it stays under 1 just above the plasmon, is looked for only where the plasmon lies under 5 eV.", "At 633 nm, by axis, ε is −0.44 + 20i at 19° from a, 1.7 + 19i along b and 3.2 + 16i at 45° from c. Depending on the polarisation, the reflectance runs from 46 to 54%, a contrast of 8 points.", "The absorption of a small sphere of it in water has no strong, clear peak between 0.5 and 5 eV, but rises to 49 μm² per μm³ by 5 eV. The sphere's plasmon needs ε₁ near −3.5 and a small ε₂.", "From 3.46 eV to 5.34 eV, ε₁ is negative for one polarisation and positive for another, and that is the widest of several such stretches. But to count as hyperbolic it has to be larger in size than ε₂ in both, and no such range is 0.05 eV wide. Within that stretch it comes nearest at 5.15 eV, where ε is −1.5 + 9.2i at 6° from c and 2.0 + 11i nearly perpendicular to the bc plane."]}, "run_times": {"this_property": ["r²SCAN single point with independent-particle optics (6 atoms, 560 k-points, 84 bands, k·p interpolation between the k-points): 67 s on 4 vCPUs (AMD EPYC)."]}}